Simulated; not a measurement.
{"formula": "Y2MnSbO7", "space_group": "Imma", "property": "band gap", "method": {"name": "HSE06, without phonons or spin–orbit coupling, but for the values that name the coupling", "program": "dft", "known_error": "In our tests on 44 magnetic insulators of 3d metals, HSE06 missed the measured gap, mostly an edge of absorption, by 0.7 eV on average, and was usually too wide."}, "notes": ["HSE06 can hold up moments and open a false gap in a compound that is really a metal, as many with one d electron or a mixed valence are.", "That is with the moments along c, and is only an estimate, since a magnet's band edges may be other states in the two methods.", "Coordinates of k are in the reciprocal axes of the conventional cell.", "The remaining notes are on the crystal's structure and ground state.", "r²SCAN+U can choose the wrong magnetic order, or give one to a crystal that really has none."], "caution": "The crystal's structure or ground state is in some doubt; see the notes after the results.", "structure": {"cell": {"a": 7.056, "b": 7.406, "c": 10.249}, "sites": [["Y", "4a", 0, 0, 0], ["Y", "4c", 0.25, 0.25, 0.25], ["Mn", "4d", 0.25, 0.25, 0.75], ["Sb", "4b", 0, 0, 0.5], ["O", "4e", 0, 0.25, 0.1228], ["O", "4e", 0, 0.25, 0.4236], ["O", "4e", 0, 0.25, 0.8296], ["O", "16j", 0.207, 0.0325, 0.6255]], "relaxed_in": "r²SCAN+U (U = 1.7 eV on Mn)", "starting_structure": "a calculated one from the Materials Project"}, "values": {"band_gap_eV": 1.79, "gap_type": "direct", "valence_top_at": "Γ", "conduction_bottom_at": "Γ", "least_direct_gap_eV": 1.79, "band_gap_with_spin_orbit_eV": 1.79, "sizes_of_the_largest_moments_within_atomic_spheres_μB": {"Mn": 3.4}}, "ground_state": {"method": "r²SCAN+U", "program": "dft", "energy_above_hull_meV_per_atom": 8, "band_gap_eV": 0.4, "band_gap_with_spin_orbit_eV": 0.4, "magnetic_order": "ferromagnetic", "kind_of_order_is_decided_in_this_method": false}, "notes_on_the_results": {"notes": ["Both edges belong to the majority spin.", "The valence bands are as high at a point near k = (0, 0.28, 0), to within 0.01 eV.", "Spin–orbit coupling doesn't change the gap in r²SCAN+U on this structure, and so is taken not to change HSE06's.", "The remaining notes are on the crystal's structure and ground state.", "The magnetic order is undecided, since the lowest states are too close to rank with confidence.", "The gap depends on the order: in r²SCAN+U and on the same k-points, another state, with opposed spins and no net moment, has a gap that is 0.25 eV wider."]}, "run_times": {"this_property": ["HSE06 single point with band energies (22 atoms, 3×3×3 k-mesh, bands at 6 k-points, spin-polarised): 44 s on 16 vCPUs (AMD EPYC)."]}}